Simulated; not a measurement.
{"formula": "V4Zn5", "space_group": "I4/mmm", "property": "phonon spectrum", "method": {"name": "harmonic phonons by finite displacements in r²SCAN", "program": "The DFT code for the forces and phonopy 4.13 for the interpolation, with our own scripts for the force constants and sums", "known_error": "In our tests on crystals that r²SCAN makes magnetic metals, the highest optical frequency at Γ, without any longitudinal shift, was typically 4% from the measured one and at worst 19% (12 crystals), but it gave a stable ferromagnet (hcp Co) a large imaginary mode in two programs."}, "notes": ["The force constants are from frozen waves at 8 distinct wavevectors, on a superlattice that is at least 15 Å across.", "The electrons are smeared by 0.15 eV, which weakens any anomaly that comes from the Fermi surface.", "The sums over the modes are given whether or not the crystal survives to each temperature, and leave out anharmonicity, thermal expansion, the electrons' part and the spins' part.", "The k-points can move a metal's low modes far: in our tests a denser mesh raised one by half in one metal, and made a large imaginary one real in another.", "The spectrum is that of this magnetic state, and weak moments that the real metal lacks could hide an instability.", "An instability that the Fermi surface causes between the calculated wavevectors could be missed, as could a weak one to a uniform strain.", "The Debye temperature is that of a Debye spectrum with the same mean frequency, and can lie far from the usual one, which rests on the sound waves.", "The dispersion's lines are in the reciprocal axes of the conventional cell, and run from Γ up to the wave that doubles the primitive cell. A point with * is interpolated, which is least sure for the lowest branches, and can make a real mode imaginary.", "Wavevectors q are in the reciprocal axes of the conventional cell. After ≡ comes the shortest equivalent one."], "caution": "Some of these results are doubtful; see the notes after them.", "values": {"has_imaginary_modes": false, "highest_frequency_cm-1": 306, "optical_frequencies_at_gamma_cm-1": [91, 91, 137, 138, 144, 154, 167, 167, 171, 171, 174, 191, 197, 203, 225, 225, 231, 231, 243, 249, 252, 274, 274, 304], "frequencies_at_zone_boundary_cm-1": {"q = (1/2, 0, 1/2)": [63, 88, 97, 109, 112, 122, 141, 143, 143, 149, 159, 170, 170, 171, 190, 208, 208, 224, 226, 232, 234, 247, 248, 253, 255, 275, 278], "q = (1/2, 1/2, 0)": [64, 68, 85, 100, 115, 116, 126, 142, 143, 158, 158, 169, 172, 176, 187, 190, 201, 221, 224, 229, 230, 233, 244, 254, 268, 286, 303], "q = (0, 0, 1) ≡ (1, 0, 0)": [86, 105, 113, 113, 115, 119, 119, 123, 148, 148, 171, 173, 174, 177, 177, 184, 203, 203, 203, 222, 222, 227, 252, 257, 284, 284, 306]}, "dispersion_cm-1": {"(ζ, 0, 0)": {"ζ = 0": [0, 0, 0, 91, 91, 137, 138, 144, 154, 167, 167, 171, 171, 174, 191, 197, 203, 225, 225, 231, 231, 243, 249, 252, 274, 274, 304], "ζ = 1/2*": [49, 65, 87, 90, 107, 127, 132, 143, 150, 154, 155, 172, 177, 182, 189, 196, 198, 211, 224, 228, 228, 237, 240, 254, 278, 281, 304], "ζ = 1": [86, 105, 113, 113, 115, 119, 119, 123, 148, 148, 171, 173, 174, 177, 177, 184, 203, 203, 203, 222, 222, 227, 252, 257, 284, 284, 306]}, "(ζ, ζ, 0)": {"ζ = 0": [0, 0, 0, 91, 91, 137, 138, 144, 154, 167, 167, 171, 171, 174, 191, 197, 203, 225, 225, 231, 231, 243, 249, 252, 274, 274, 304], "ζ = 1/4*": [37, 47, 66, 85, 100, 127, 141, 141, 151, 155, 169, 171, 172, 176, 191, 197, 197, 225, 227, 227, 232, 234, 245, 253, 271, 282, 304], "ζ = 1/2": [64, 68, 85, 100, 115, 116, 126, 142, 143, 158, 158, 169, 172, 176, 187, 190, 201, 221, 224, 229, 230, 233, 244, 254, 268, 286, 303]}, "(0, 0, ζ)": {"ζ = 0": [0, 0, 0, 91, 91, 137, 138, 144, 154, 167, 167, 171, 171, 174, 191, 197, 203, 225, 225, 231, 231, 243, 249, 252, 274, 274, 304], "ζ = 1/2*": [63, 88, 88, 108, 127, 131, 139, 139, 144, 144, 163, 169, 169, 172, 190, 208, 214, 220, 220, 239, 239, 251, 251, 251, 252, 262, 284], "ζ = 1": [86, 105, 113, 113, 115, 119, 119, 123, 148, 148, 171, 173, 174, 177, 177, 184, 203, 203, 203, 222, 222, 227, 252, 257, 284, 284, 306]}}, "density_of_states": {"bin_width_cm-1": 20, "percent_of_modes": [0, 0, 2, 3, 7, 6, 9, 12, 11, 8, 9, 12, 10, 8, 3, 1]}, "mean_frequency_cm-1": 182, "mean_frequency_by_element_cm-1": {"V": 218, "Zn": 153}, "debye_temperature_of_the_mean_frequency_K": 349, "widest_gap_cm-1": 0, "zero_point_energy_meV_per_atom": 33.8, "vibrational_free_energy_meV_per_atom": {"50 K": 33, "100 K": 31, "200 K": 14, "298 K": -13, "600 K": -139, "1000 K": -365}, "vibrational_entropy_J_per_K_mol_atoms": {"50 K": 2.3, "100 K": 9.1, "200 K": 21.9, "298 K": 30.9, "600 K": 47.7, "1000 K": 60.3}, "isochoric_heat_capacity_J_per_K_mol_atoms": {"50 K": 5.5, "100 K": 14.6, "200 K": 21.4, "298 K": 23.3, "600 K": 24.5, "1000 K": 24.8}, "isochoric_specific_heat_at_298_K_J_per_g_K": 0.394, "mean_on_site_force_constant_N_per_m": {"V": 152, "Zn": 100}, "rms_displacement_along_one_axis_at_298_K_Å": {"V": 0.073, "Zn": 0.089}, "rms_displacement_along_one_axis_at_0_K_Å": {"V": 0.042, "Zn": 0.044}, "rms_displacement_by_axis_at_298_K_Å": {"V": {"c": 0.074, "perpendicular to c": 0.073}, "Zn": {"c": 0.094, "perpendicular to c": 0.086}}}, "structure": {"cell": {"a": 8.727, "c": 3.244}, "sites": [["V", "8i", 0.3421, 0, 0], ["Zn", "2a", 0, 0, 0], ["Zn", "8h", 0.3304, 0.3304, 0]], "relaxed_in": "r²SCAN", "starting_structure": "a calculated one from the Materials Project"}, "ground_state": {"method": "r²SCAN", "program": "dft", "energy_above_hull_meV_per_atom": 39, "magnetic_order": "antiferromagnetic"}, "notes_on_the_results": {"notes": ["Those differ slightly, which adds to the error of any difference between the runs, and can by itself fail a check.", "The zone's boundary is listed only where a wave doubles the cell. The softest mode there has 95% of its kinetic energy on Zn. Zn moves furthest.", "The spectrum has no gap wider than 6 cm⁻¹.", "The forces are those of its calculated antiferromagnetic order at 0 K.", "The remaining notes are on the crystal's structure and ground state.", "DFT often gives a metal weak moments that the real one lacks, so this one's may not be real."]}, "run_times": {"this_property": ["r²SCAN single point, 30 runs (spin-polarised): from 18 s (9 atoms, 768 k-points) to 5.7 min (27 atoms, 256 k-points) on 16 vCPUs, summing to 82 min.", "r²SCAN single point, 15 runs (54 atoms, 128 k-points, spin-polarised): 1.7 to 2.6 h each on 16 vCPUs, summing to 32 h.", "phonopy, phonon spectrum and thermal properties from given force constants (9 atoms): 1 s on 4 vCPUs (AMD EPYC).", "phonopy, phonon density of states from given force constants (9 atoms): 2 s on 4 vCPUs (AMD EPYC).", "phonopy, phonon dispersion from given force constants (9 atoms): 2 s on 4 vCPUs (AMD EPYC).", "Together these used 539 vCPU-hours."]}}